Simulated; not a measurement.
{"formula": "GaAlSe2", "space_group": "I4/mcm", "property": "phonon spectrum", "method": {"name": "harmonic phonons by finite displacements in r²SCAN", "program": "Our DFT code for the forces and phonopy 4.13 for the interpolation, with our own scripts for the force constants and sums", "known_error": "In our tests of r²SCAN, 11 of 136 crystals with a measured structure had an imaginary mode, and in 7 crystals whose lowest mode was at 20i to 73i cm⁻¹, VASP's lay within 9 cm⁻¹ of it."}, "notes": ["The force constants are from frozen waves at 4 distinct wavevectors, on a superlattice that is at least 12 Å across.", "The LO–TO splitting is from Born charges and ε∞ found by perturbation theory in our DFT code with r²SCAN.", "The zone's boundary is listed only where a wave doubles the cell.", "The dispersion's lines are in the reciprocal axes of the conventional cell, and run from Γ up to the wave that doubles the primitive cell. A point with * is interpolated, which is least sure for the lowest branches, and can make a real mode imaginary. At ζ = 0 the longitudinal modes have their shift for that direction. A mode with * that lies below the lowest calculated one may be the interpolation's own error.", "A negative frequency is an imaginary one.", "Wavevectors q are in the reciprocal axes of the conventional cell. After ≡ comes the shortest equivalent one."], "caution": "Some of these results are doubtful; see the notes after them.", "structure": {"cell": {"a": 7.851, "c": 6.193}, "sites": [["Ga", "4a", 0, 0, 0.25], ["Al", "4b", 0, 0.5, 0.25], ["Se", "8h", 0.1656, 0.6656, 0]], "relaxed_in": "r²SCAN", "starting_structure": "a calculated one from the Alexandria database"}, "values": {"has_imaginary_modes": true, "most_imaginary_frequency_cm-1": -60, "most_imaginary_at": "Γ", "highest_frequency_cm-1": 422, "optical_frequencies_at_gamma_cm-1": [-60, -60, -59, -26, -11, -11, 78, 99, 112, 112, 114, 114, 173, 173, 212, 296, 296, 328, 355, 355, 416], "frequencies_at_zone_boundary_cm-1": {"q = (0, 0, 1) ≡ (1, 0, 0)": [-59, -59, -48, 37, 37, 67, 67, 68, 69, 75, 99, 99, 110, 115, 115, 172, 185, 209, 295, 295, 331, 376, 376, 422], "q = (1/2, 1/2, 0)": [-58, -50, -49, -38, 39, 53, 60, 64, 75, 87, 90, 97, 116, 117, 120, 172, 176, 210, 294, 297, 330, 354, 382, 421], "q = (1/2, 0, 1/2)": [-38, -38, -32, -32, 47, 47, 58, 58, 82, 82, 87, 87, 115, 115, 129, 129, 202, 202, 300, 300, 363, 363, 386, 386]}, "dispersion_cm-1": {"(ζ, 0, 0)": {"ζ = 0": [-60, -60, -59, -26, -11, 0, 0, 0, 78, 90, 99, 112, 112, 114, 126, 173, 173, 212, 296, 296, 328, 355, 375, 416], "ζ = 1/6*": [-60, -59, -56, -19, 7, 12, 19, 20, 77, 88, 98, 112, 112, 114, 125, 173, 173, 212, 295, 296, 329, 357, 374, 416], "ζ = 1/4*": [-60, -58, -54, 5, 15, 19, 28, 29, 77, 85, 98, 111, 112, 114, 124, 172, 174, 211, 295, 297, 329, 359, 374, 417], "ζ = 1/2*": [-59, -56, -48, 28, 43, 43, 49, 52, 72, 74, 99, 108, 109, 113, 122, 172, 178, 210, 293, 298, 330, 366, 373, 420], "ζ = 3/4*": [-58, -57, -48, 35, 46, 60, 65, 65, 65, 70, 102, 103, 105, 114, 118, 171, 183, 209, 294, 296, 331, 373, 375, 421], "ζ = 1": [-59, -59, -48, 37, 37, 67, 67, 68, 69, 75, 99, 99, 110, 115, 115, 172, 185, 209, 295, 295, 331, 376, 376, 422]}, "(ζ, ζ, 0)": {"ζ = 0": [-60, -60, -59, -26, -11, 0, 0, 0, 78, 90, 99, 112, 112, 114, 126, 173, 173, 212, 296, 296, 328, 355, 375, 416], "ζ = 1/8*": [-61, -58, -56, -19, -17, 13, 15, 26, 77, 91, 97, 111, 113, 116, 124, 173, 173, 211, 296, 296, 329, 355, 376, 416], "ζ = 1/6*": [-61, -57, -55, -21, -8, 18, 21, 34, 77, 91, 95, 110, 114, 116, 124, 173, 174, 211, 295, 296, 329, 355, 376, 417], "ζ = 1/4*": [-61, -55, -52, -28, 23, 29, 32, 49, 75, 92, 92, 107, 115, 118, 122, 172, 174, 211, 295, 296, 329, 355, 378, 418], "ζ = 3/8*": [-59, -50, -49, -36, 35, 45, 49, 67, 71, 89, 91, 101, 117, 118, 119, 172, 176, 210, 294, 297, 330, 354, 381, 420], "ζ = 1/2": [-58, -50, -49, -38, 39, 53, 60, 64, 75, 87, 90, 97, 116, 117, 120, 172, 176, 210, 294, 297, 330, 354, 382, 421]}, "(0, 0, ζ)": {"ζ = 0": [-60, -60, -26, -11, -11, 0, 0, 0, 41, 78, 99, 112, 112, 114, 114, 173, 173, 212, 296, 296, 355, 355, 376, 416], "ζ = 1/4*": [-55, -55, -22, -22, 22, 36, 36, 42, 74, 74, 97, 98, 98, 120, 120, 142, 194, 208, 298, 298, 358, 358, 381, 405], "ζ = 1/2*": [-50, -50, -22, -22, 31, 58, 58, 59, 82, 88, 88, 90, 109, 121, 121, 126, 200, 205, 301, 301, 364, 364, 378, 396], "ζ = 3/4*": [-55, -55, -34, 26, 26, 62, 62, 67, 77, 83, 95, 95, 102, 118, 118, 159, 191, 209, 298, 298, 346, 372, 372, 414], "ζ = 1": [-59, -59, -48, 37, 37, 67, 67, 68, 69, 75, 99, 99, 110, 115, 115, 172, 185, 209, 295, 295, 331, 376, 376, 422]}}, "density_of_states": {"bin_width_cm-1": 25, "percent_of_modes": [2, 7, 13, 14, 9, 5, 2, 4, 5, 0, 0, 7, 2, 2, 8, 3, 3], "percent_imaginary": 15.1}, "mean_frequency_cm-1": null, "zero_point_energy_meV_per_atom": null, "vibrational_entropy_J_per_K_mol_atoms": null, "isochoric_heat_capacity_J_per_K_mol_atoms": null}, "ground_state": {"method": "r²SCAN", "program": "our DFT code", "energy_above_hull_meV_per_atom": 127, "magnetic_order": "none"}, "notes_on_the_results": {"notes": ["There are imaginary modes at 4 of the 4 wavevectors that were calculated. The lowest calculated mode is 60i cm⁻¹ at Γ. It has 96% of its kinetic energy on Ga, and moves the atoms mostly perpendicular to c. Ga moves furthest. So the crystal would distort at 0 K, unless zero-point motion prevents it. Heat can make such a structure stable, which harmonic phonons can't show.", "The optical frequencies at Γ are without the shift of the longitudinal modes, which takes none above the highest.", "The sums over the modes don't count as values, since they need every mode to be real. With every imaginary mode, which is 15.1% of all, taken as a real one of the same size, the sums over the zone give a mean frequency of 154 cm⁻¹, a zero-point energy of 28.6 meV per atom, and at 298 K an entropy of 42.0 and a heat capacity of 23.3 J/(K·mol of atoms). The lowest gap in the spectrum runs from 212 to 293 cm⁻¹.", "The remaining notes are on the crystal's structure and ground state.", "In r²SCAN, a gap as narrow as this crystal's is often half the real one, or less."]}, "run_times": {"this_property": ["Our DFT code, r²SCAN single point (8 atoms, 360 k-points): 13 s on 4 vCPUs (AMD EPYC).", "Our DFT code, r²SCAN single point, 19 runs: from 14 s (8 atoms, 360 k-points) to 45 s (16 atoms, 180 k-points) on 16 vCPUs, summing to 8.1 min.", "Our DFT code, r²SCAN DFPT permittivity and Born charges with their ground state (8 atoms, 192 k-points, further k-points of its own for the field's response): 25 s on 16 vCPUs (AMD EPYC).", "phonopy, phonon spectrum and thermal properties from given force constants (8 atoms): 2 s on 4 vCPUs (Intel Xeon).", "phonopy, phonon density of states from given force constants (8 atoms): 2 s on 4 vCPUs (Intel Xeon).", "phonopy, phonon dispersion from given force constants (8 atoms): 3 s on 4 vCPUs (Intel Xeon).", "Together these used 2.3 vCPU-hours."]}}